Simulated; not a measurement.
{"formula": "NbAgIn2", "space_group": "P4/mmm", "property": "Bader charges", "method": {"name": "r²SCAN, with Bader's analysis of the density", "program": "our DFT code", "known_error": "In our tests on over 100 crystals, our DFT code's and VASP's mean charges of an element differed by 0.01 e in the median, and by about 0.3 e at most, in perchlorates, where our DFT code's match a calculation with all the electrons."}, "notes": ["A Bader charge is not an oxidation state: in a salt it's usually smaller, and in an alloy it also counts how the atoms share the space.", "Our own script averages the atoms' charges, and gives any maximum of the density on a bond between two like atoms of a non-metal or metalloid to those atoms.", "Electrons between the atoms, as in an electride, count as an atom's unless the density has a maximum there."], "structure": {"cell": {"a": 4.374, "c": 4.045}, "sites": [["Nb", "1a", 0, 0, 0], ["Ag", "1c", 0.5, 0.5, 0], ["In", "2e", 0, 0.5, 0.5]], "relaxed_in": "r²SCAN", "starting_structure": "a calculated one from the Alexandria database"}, "values": {"mean_charges_e": {"Nb": 0.7, "Ag": -0.55, "In": -0.07}, "mean_basin_volumes_Å3": {"Nb": 17.7, "Ag": 19.7, "In": 20.0}}, "ground_state": {"method": "r²SCAN", "program": "our DFT code", "energy_above_hull_meV_per_atom": 81, "magnetic_order": "none"}, "run_times": {"this_property": ["Our DFT code, r²SCAN single point with Bader charges (4 atoms, 2,662 k-points): 11 s on 4 vCPUs (AMD EPYC)."]}}